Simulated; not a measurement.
{"formula": "K2Cr2NpS6", "space_group": "C2/m", "property": "band gap", "method": {"name": "HSE06, without phonons or spin–orbit coupling", "program": "dft", "known_error": "We have no test on such magnets, and in our tests on four magnetic dioxides of actinides HSE06 missed the measured gap by 0.3 eV on average."}, "notes": ["The least direct gap is taken within one spin.", "HSE06's band edges were sought on its k-mesh, at points where the ground state's bands lie at or near their edges, and where its own levels pointed to a narrower gap. So a place that symmetry doesn't fix is usually taken from those bands, and is only rough.", "HSE06 can open a false gap in a magnetic chalcogenide, pnictide or intermetallic compound of V, Cr, Fe, Co or Ni that is really a metal, or make a real gap far too wide: in one of our tests three times the measured one.", "HSE06 with spin–orbit coupling isn't set up here for magnets.", "Spin–orbit coupling, which is left out, splits a partly filled f shell, and may change this gap markedly.", "Coordinates of k are in the reciprocal axes of the conventional cell.", "The remaining notes are on the crystal's structure and ground state.", "A partly filled 5f shell has several states in r²SCAN, and a calculation can end in one that is up to 0.1 eV per atom above the lowest, with another gap and another ranking of the magnetic orders.", "The ground state's moments on neptunium are the spins alone, without the orbital moments that spin–orbit coupling brings. The real moments on neptunium, and their order, may be quite different, or they may vanish.", "r²SCAN puts the filled 5f levels of neptunium too high and the empty ones too low, so the real gap may be much wider than r²SCAN's.", "r²SCAN can choose the wrong magnetic order, or give one to a crystal that really has none."], "caution": "Some of these results are doubtful; see the notes after them.", "values": {"band_gap_eV": 2.38, "gap_type": "between opposite spins", "valence_top_at": "Γ", "conduction_bottom_at": "near k = (0.67, 0, −0.2)", "least_direct_gap_eV": 2.46, "least_direct_gap_at": "near k = (0.67, 0, −0.2)", "band_gap_with_spin_orbit_eV": null}, "structure": {"cell": {"a": 6.317, "b": 11.107, "c": 7.748, "beta": 105.16}, "sites": [["K", "4g", 0, 0.1619, 0], ["Cr", "4h", 0, 0.3333, 0.5], ["Np", "2c", 0, 0, 0.5], ["S", "4i", 0.3037, 0, 0.3147], ["S", "8j", 0.2375, 0.1809, 0.6828]], "relaxed_in": "r²SCAN", "starting_structure": "a calculated one from the Alexandria database"}, "ground_state": {"method": "r²SCAN", "program": "dft", "energy_above_hull_meV_per_atom": 2, "band_gap_eV": 1.09, "magnetic_order": "ferromagnetic", "kind_of_order_is_decided_in_this_method": false}, "notes_on_the_results": {"notes": ["The valence top is in the minority spin, and the conduction bottom in the other.", "HSE06's state is the lower of two that were found with the d or f orbitals filled differently, by 13 meV per atom.", "The remaining notes are on the crystal's structure and ground state.", "The magnetic order is undecided, since the runs disagree on how the lowest states rank.", "The magnetic order is in doubt, since the runs that ranked the orders may have filled the orbitals differently."]}, "run_times": {"this_property": ["HSE06 single point with band energies, 2 runs (11 atoms, 30 k-points, bands at 5 k-points, spin-polarised): 2.7 to 3.4 min each on 16 vCPUs (AMD EPYC).", "PBEsol+U single point, 2 runs (11 atoms, 12 k-points, spin-polarised): 13 to 19 s each on 4 vCPUs (Intel Xeon).", "PBEsol+U search for the lowest filling of the orbitals (11 atoms, 12 k-points, spin-polarised, light settings): 39 s on 4 vCPUs (Intel Xeon).", "Together these used 1.7 vCPU-hours."]}}